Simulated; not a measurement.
{"formula": "Pd6B", "space_group": "C2/c", "property": "electric field gradients and quadrupole couplings", "method": {"name": "r²SCAN", "program": "our DFT code", "known_error": "In our tests on 74 crystals, 83 quadrupole couplings of various elements lay typically 10% from the measured ones, and within 25% four times in five, though small ones can be far off."}, "notes": ["The gradients are for atoms at rest. Vzz is the tensor's principal value of largest size. A coupling is the size of eQVzz/h, for the isotope's tabulated quadrupole moment Q (Stone, IAEA, INDC(NDS)-0833, 2021). A site's number counts its element's sites in the structure's order."], "caution": "Some of these results are doubtful; see the notes after them.", "values": {"sites": {"Pd1": {"Vzz_1e21_V_per_m2": 3.84, "asymmetry": 0.09, "isotope": "105Pd", "quadrupole_coupling_size_MHz": 61.4, "highest_NQR_line_MHz": 18.4}, "Pd2": {"Vzz_1e21_V_per_m2": 4.57, "asymmetry": 0.08, "isotope": "105Pd", "quadrupole_coupling_size_MHz": 72.9, "highest_NQR_line_MHz": 21.9}, "Pd3": {"Vzz_1e21_V_per_m2": 3.97, "asymmetry": 0.04, "isotope": "105Pd", "quadrupole_coupling_size_MHz": 63.4, "highest_NQR_line_MHz": 19.0}, "B": {"Vzz_1e21_V_per_m2": 0.03}}}, "structure": {"cell": {"a": 4.942, "b": 8.535, "c": 9.442, "beta": 99.8}, "sites": [["Pd", "8f", 0.1171, 0.0823, 0.1226], ["Pd", "8f", 0.1278, 0.4122, 0.1221], ["Pd", "8f", 0.1285, 0.2469, 0.6224], ["B", "4e", 0, 0.5818, 0.25]], "relaxed_in": "r²SCAN", "starting_structure": "a calculated one from the Materials Project"}, "ground_state": {"method": "r²SCAN", "program": "our DFT code", "energy_above_hull_meV_per_atom": 0, "magnetic_order": "none"}, "notes_on_the_results": {"notes": ["By Löwdin's projections, B's p orbital along the axis of Vzz holds 0.78 electrons, and the two across it 0.79 each on average. These counts move charge from anions to cations, so they compare only between sites with like neighbours, and to about 0.03 electron. In our tests an imbalance of under 0.2 electron followed the gradient poorly.", "The gradient at Pd1, Pd2 and Pd3 is what is left of large parts that cancel. In our repeats of gradients over 0.3 × 10²¹ V/m² that passed our other checks, our DFT code's and VASP's sizes differed by over a quarter at 3 of 36 sites of Pd and 12 of 55 of Pt.", "At Pd1, Pd2 and Pd3, a coarser mesh of k-points may change the gradient by up to a quarter, or by 0.04 × 10²¹ V/m² where it is small.", "At B the asymmetry comes out as 0.06, with Vzz towards a neighbouring Pd, and 11B's coupling and highest NQR line as 0.032 and 0.016 MHz. Only Vzz is given as a value, and it shows only that the gradient is near zero, since in a metal so small a one may be mostly the k-mesh's noise."]}, "run_times": {"this_property": ["Our DFT code, r²SCAN single point with electric field gradients, 2 runs (14 atoms): 15 s (500 k-points) and 27 s (1,000 k-points) on 16 vCPUs (AMD EPYC).", "Our DFT code, r²SCAN single point (14 atoms, 500 k-points): 26 s on 16 vCPUs (AMD EPYC).", "Together these used 18 vCPU-minutes."]}}